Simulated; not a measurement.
{"formula": "Zr4Pd2N", "space_group": "Fd-3m", "property": "electric field gradients and quadrupole couplings", "method": {"name": "r²SCAN", "program": "dft", "known_error": "In our tests on 74 crystals, 83 quadrupole couplings of various elements lay typically 10% from the measured ones, and within 25% four times in five, though small ones can be far off."}, "notes": ["The gradients are for atoms at rest. Vzz is the tensor's principal value of largest size. A coupling is the size of eQVzz/h, for the isotope's tabulated quadrupole moment Q (Stone, IAEA, INDC(NDS)-0833, 2021). A site's number counts its element's sites in the structure's order."], "caution": "Some of these results are doubtful; see the notes after them.", "structure": {"origin_choice": 2, "cell": {"a": 12.487}, "sites": [["Zr", "16c", 0, 0, 0], ["Zr", "48f", 0.4441, 0.125, 0.125], ["Pd", "32e", 0.2152, 0.2152, 0.2152], ["N", "16d", 0.5, 0.5, 0.5]], "relaxed_in": "r²SCAN", "starting_structure": "a calculated one from the Materials Project"}, "values": {"sites": {"Zr1": {"Vzz_1e21_V_per_m2": -0.44, "asymmetry": 0.0, "isotope": "91Zr", "quadrupole_coupling_size_MHz": 1.88, "highest_NQR_line_MHz": 0.564}, "Zr2": {"Vzz_1e21_V_per_m2": -7.53, "asymmetry": 0.75, "isotope": "91Zr", "quadrupole_coupling_size_MHz": 32.1, "highest_NQR_line_MHz": 8.84}, "Pd": {"Vzz_1e21_V_per_m2": null}, "N": {"Vzz_1e21_V_per_m2": 0.59, "asymmetry": 0.0, "Vzz_axis": "along ⟨111⟩", "isotope": "14N", "quadrupole_coupling_size_MHz": 0.291, "highest_NQR_line_MHz": 0.218}}}, "ground_state": {"method": "r²SCAN", "program": "dft", "energy_above_hull_meV_per_atom": 0, "magnetic_order": "none"}, "notes_on_the_results": {"notes": ["In 10²¹ V/m², Vzz comes out as +4.74 (asymmetry 0.00) at Pd. That isn't given as a value, since it's what is left of large parts that cancel, on which our codes have disagreed.", "Among the atoms of N, Vzz lies along 4 different directions.", "By Löwdin's projections, N's p orbital along the axis of Vzz holds 1.39 electrons, and the two across it 1.42 each on average. These counts move charge from anions to cations, so they compare only between sites with like neighbours, and to about 0.03 electron. In our tests an imbalance of under 0.2 electron followed the gradient poorly.", "At Zr1 and Zr2, a coarser mesh of k-points may change the gradient by up to a quarter, or by 0.04 × 10²¹ V/m² where it is small."]}, "run_times": {"this_property": ["r²SCAN single point with electric field gradients (28 atoms, 6×6×6 k-mesh): 13 s on 16 vCPUs (AMD EPYC).", "r²SCAN single point with electric field gradients (28 atoms, 5×5×5 k-mesh): 25 s on 4 vCPUs (AMD EPYC).", "r²SCAN single point (28 atoms, 6×6×6 k-mesh): 19 s on 16 vCPUs (AMD EPYC).", "Together these used 10 vCPU-minutes."]}}